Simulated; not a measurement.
{"material": "amorphous SiO₂/largely crystalline HfO₂ with an oxide layer of 50% Sr and 50% Ta", "family": "dipole layers between amorphous silica and largely crystalline hafnia", "design": {"dopant": "Ta", "codopant": "Sr", "share": 50}, "added_cations_1e14_per_cm2": {"Sr": 3.63, "Ta": 3.63}, "method": "Learned potentials made this structure. NEP89 quenched the two films, and PET-MAD relaxed them, and then, with every mass set to 25 u, melted the middle of the stack at 5000 K, held it at 3200 K for 4.5 ps, cooled it to 1400 K in 9 ps and then to 100 K, and relaxed it. r²SCAN at 500 eV (PAW, Γ point, dipole correction) then relaxed it for up to 12 steps, towards 0.12 eV/Å. Atoms tagged 0 stayed where the potentials put them, and those tagged 2 moved as one body. The undoped stacks' and crystalline oxides' values were calculated beforehand in the DFT code, with the same PAW files. A threshold shift is the vacuum step of a blank, which is the same stack with a layer of HfO₂, less this stack's.", "check_against_measurements": "This method missed its check: for six elements, differences between mean shifts were 0.32 V off, where 0.25 was allowed and predicting no change gives 0.44. That supports a large change's direction, and not its size. The other quantities are unchecked. Measured with Sr alone, in other stacks: the most negative of five caps of unknown dose (Kirsch et al., Applied Physics Letters, 2008), whose shifts were 0.25 to 0.6 V in size (Sivasubramani et al., VLSI Symposium 2007).", "limits": "There is no silicon channel, gate metal or fixed charge, and the layer was put at the interface by hand. The potentials have no explicit long-range electrostatics. PET-MAD's energies favour large dipoles more than r²SCAN's do, so it probably exaggerates differences between layers. The slab's free faces can set its gap. The melt's height is fixed by an assumed volume for each oxide, which the added thickness mostly repeats.", "note": "This is one small glass. Its step scatters from glass to glass by 0.6 to 1.2 V, depending on the layer, so only the mean of many is a prediction. A state's shares are as the DFT code divides it among the atoms, and another division would give other shares.", "zero_of_the_shifts": "The blank only adds HfO₂ to HfO₂, which should shift nothing, yet its vacuum step lies 0.26 ± 0.05 V from that of the stack with no layer, for an unknown cause. So the zero of these shifts is unsure by about that much, and those from the blank were mostly more negative than the measured ones.", "threshold_shift_of_all_cells_V": {"mean": -0.627, "standard_error": 0.074, "cells": 128, "mean_from_the_stack_with_no_layer": -0.362}, "r2SCAN": {"vacuum_step_hafnia_less_silica_eV": -2.033, "slab_gap_eV": 2.95, "highest_filled_state_shares": {"O": 0.95, "Si": 0.04, "Hf": 0.0, "Sr": 0.01, "Ta": 0.0}, "lowest_empty_state_shares": {"O": 0.4, "Si": 0.0, "Hf": 0.6, "Sr": 0.0, "Ta": 0.0}, "threshold_shift_V": 0.668, "largest_force_left_eV_per_angstrom": 0.09, "dopants": {"Sr": {"effective_coordination_number": 6.14, "oxygen_bond_angstrom": 2.571, "share_of_its_oxygens_on_Si": 0.48, "share_of_its_oxygens_on_Hf": 0.62}, "Ta": {"effective_coordination_number": 4.95, "oxygen_bond_angstrom": 1.934, "share_of_its_oxygens_on_Si": 0.35, "share_of_its_oxygens_on_Hf": 0.41}}, "Si_O_Si_bridges": 42, "oxygens_on_one_Si": 12, "O_O_bonds": 0}, "structure_from_the_learned_potentials": {"cell_angstrom": [10.5, 10.5, 30.0], "elements": "O O O O O Si Si O Si Si Si Si O O O O O O Si O O O Si O Si Si O Si Si O O O O O O Si O O O O Si O O O O Si Si Si O O O Si Si Si O O O O O O O Si O O O Si O O Si Si O O Hf O O O Hf Hf O O O O Hf O O Hf O O Hf O Hf O O O Hf O O O O O Hf Hf O O O O O O O Hf O O O O O O O Hf Hf Hf Hf O O O O O Hf O O Hf Hf O O Hf Hf O O Hf Hf O Hf Hf O O O O O O Sr Sr Ta Sr O O O Ta O Ta O Sr Ta O O O O O", "tags": "0001110111010010110000111011001110100011000101001010110000100111100011111221121121211121112222111222211222222112111211222111222222121121121112211111111111111111111111", "positions_angstrom": [[0.65, 7.372, 8.916], [7.923, 1.244, 9.144], [8.606, 9.774, 6.131], [1.629, 7.847, 16.928], [4.487, 1.048, 12.746], [8.158, 6.57, 10.194], [7.054, 9.508, 6.574], [7.061, 6.54, 11.343], [8.528, 2.684, 9.421], [5.719, 5.943, 11.968], [3.577, 5.791, 7.506], [4.475, 0.919, 14.37], [9.646, 9.429, 8.439], [1.666, 3.479, 5.579], [8.999, 7.925, 10.422], [0.365, 2.667, 7.678], [10.196, 6.134, 13.165], [2.404, 5.955, 11.772], [6.63, 6.561, 7.309], [2.725, 1.775, 7.201], [2.504, 6.864, 6.907], [7.392, 6.573, 8.754], [1.822, 2.389, 14.792], [1.396, 1.472, 11.596], [7.258, 3.406, 12.096], [6.426, 0.661, 8.882], [5.677, 0.603, 10.326], [9.767, 4.933, 12.112], [10.016, 9.482, 6.871], [9.395, 3.806, 5.807], [9.945, 2.061, 10.059], [9.282, 5.449, 10.634], [6.263, 9.694, 12.512], [0.58, 0.2, 6.688], [6.943, 1.829, 12.396], [1.262, 1.297, 7.691], [8.175, 3.65, 8.12], [7.003, 2.709, 5.88], [7.593, 3.436, 10.516], [4.744, 5.614, 10.723], [0.353, 3.848, 6.531], [1.536, 0.612, 9.119], [5.041, 6.431, 7.598], [2.362, 3.052, 13.377], [3.737, 4.37, 6.761], [2.806, 6.842, 17.46], [5.783, 1.675, 6.19], [3.136, 2.977, 6.196], [8.568, 4.054, 12.823], [4.432, 2.27, 5.463], [6.419, 2.473, 17.567], [7.929, 3.869, 6.533], [3.145, 5.252, 10.566], [0.536, 0.841, 10.388], [6.676, 9.743, 8.147], [6.801, 7.912, 6.404], [5.627, 1.62, 7.824], [6.175, 0.134, 5.748], [3.71, 6.236, 16.285], [0.434, 5.36, 7.148], [0.163, 8.031, 6.454], [10.243, 8.578, 9.657], [0.195, 9.765, 10.714], [6.036, 4.395, 12.559], [0.449, 1.559, 14.816], [0.928, 6.899, 7.36], [2.892, 5.455, 8.938], [7.207, 5.324, 6.422], [5.867, 0.653, 11.941], [1.795, 3.028, 11.842], [2.874, 3.6, 10.794], [5.224, 6.929, 13.154], [9.254, 0.437, 15.094], [1.458, 0.056, 22.525], [10.202, 8.161, 24.535], [0.066, 1.173, 20.637], [7.938, 9.934, 20.535], [3.205, 1.472, 23.008], [3.606, 9.328, 20.387], [8.303, 0.653, 19.087], [6.707, 0.103, 24.479], [2.977, 1.295, 20.901], [10.203, 6.721, 23.011], [6.102, 9.427, 20.064], [3.916, 7.847, 18.158], [8.328, 6.318, 19.858], [4.954, 7.836, 22.721], [6.48, 6.735, 20.903], [1.701, 9.674, 20.493], [0.341, 4.272, 20.019], [4.955, 9.309, 24.11], [8.466, 5.307, 22.525], [3.205, 0.103, 24.481], [8.452, 7.833, 22.723], [1.499, 2.749, 20.343], [6.711, 6.98, 18.4], [9.647, 6.402, 18.356], [6.701, 8.162, 24.537], [4.954, 2.587, 22.718], [6.706, 5.352, 24.48], [4.955, 4.058, 24.108], [1.449, 5.911, 20.301], [9.117, 2.815, 18.218], [10.208, 5.352, 24.485], [3.205, 5.354, 24.483], [3.206, 8.163, 24.535], [8.466, 0.056, 22.525], [1.457, 5.306, 22.526], [10.207, 0.101, 24.483], [10.357, 8.231, 17.926], [1.207, 7.905, 19.722], [8.455, 2.584, 22.722], [7.504, 9.845, 14.924], [10.059, 6.525, 20.998], [1.386, 2.301, 18.418], [1.454, 7.834, 22.724], [1.103, 10.088, 18.645], [4.968, 7.752, 19.848], [3.203, 6.723, 23.01], [6.702, 6.723, 23.011], [1.455, 9.308, 24.11], [3.492, 6.601, 20.841], [7.39, 4.479, 19.942], [4.288, 0.75, 18.323], [4.96, 0.06, 22.524], [10.207, 2.911, 24.532], [8.455, 9.307, 24.11], [6.703, 2.913, 24.534], [1.458, 2.584, 22.721], [1.457, 4.057, 24.11], [10.183, 1.118, 18.449], [3.207, 2.912, 24.534], [9.784, 10.27, 16.898], [4.94, 4.641, 20.453], [6.704, 1.474, 23.009], [2.057, 5.686, 18.326], [5.203, 4.378, 15.802], [8.458, 4.058, 24.109], [4.783, 0.666, 20.15], [6.788, 1.276, 20.91], [7.384, 2.602, 19.315], [10.206, 1.471, 23.008], [4.956, 5.308, 22.524], [2.985, 4.11, 20.457], [5.547, 1.924, 15.018], [7.425, 4.943, 16.556], [4.706, 9.85, 14.793], [1.911, 3.616, 15.814], [3.11, 9.877, 16.874], [0.03, 4.458, 17.252], [5.833, 6.051, 16.924], [3.308, 5.389, 14.033], [7.796, 7.514, 13.735], [5.976, 7.525, 15.759], [5.238, 2.796, 19.837], [6.247, 8.659, 14.187], [8.282, 2.226, 15.271], [6.761, 3.165, 15.916], [9.685, 7.501, 15.99], [3.724, 3.169, 17.546], [9.546, 7.647, 14.176], [4.866, 5.308, 18.597], [0.459, 3.911, 11.89], [8.956, 8.565, 19.563], [3.035, 1.27, 15.112], [10.044, 9.408, 13.9]]}, "structure_after_r2SCAN": {"cell_angstrom": [10.5, 10.5, 30.0], "elements": "O O O O O Si Si O Si Si Si Si O O O O O O Si O O O Si O Si Si O Si Si O O O O O O Si O O O O Si O O O O Si Si Si O O O Si Si Si O O O O O O O Si O O O Si O O Si Si O O Hf O O O Hf Hf O O O O Hf O O Hf O O Hf O Hf O O O Hf O O O O O Hf Hf O O O O O O O Hf O O O O O O O Hf Hf Hf Hf O O O O O Hf O O Hf Hf O O Hf Hf O O Hf Hf O Hf Hf O O O O O O Sr Sr Ta Sr O O O Ta O Ta O Sr Ta O O O O O", "tags": "0001110111010010110000111011001110100011000101001010110000100111100011111221121121211121112222111222211222222112111211222111222222121121121112211111111111111111111111", "positions_angstrom": [[0.65, 7.372, 8.916], [7.923, 1.244, 9.144], [8.606, 9.774, 6.131], [1.453, 7.626, 16.836], [4.4, 0.946, 12.667], [8.163, 6.523, 10.177], [7.054, 9.508, 6.574], [7.067, 6.45, 11.323], [8.523, 2.682, 9.413], [5.725, 5.847, 11.933], [3.577, 5.791, 7.506], [4.337, 0.771, 14.282], [9.646, 9.429, 8.439], [1.666, 3.479, 5.579], [9.005, 7.875, 10.43], [0.365, 2.667, 7.678], [10.148, 6.058, 13.1], [2.428, 5.891, 11.741], [6.63, 6.561, 7.309], [2.725, 1.775, 7.201], [2.504, 6.864, 6.907], [7.392, 6.573, 8.754], [1.71, 2.261, 14.696], [1.382, 1.415, 11.586], [7.243, 3.319, 12.078], [6.426, 0.661, 8.882], [5.649, 0.567, 10.298], [9.753, 4.851, 12.052], [10.016, 9.482, 6.871], [9.395, 3.806, 5.807], [9.938, 2.054, 10.055], [9.273, 5.372, 10.573], [6.19, 9.607, 12.461], [0.58, 0.2, 6.688], [6.891, 1.749, 12.376], [1.262, 1.297, 7.691], [8.175, 3.65, 8.12], [7.003, 2.709, 5.88], [7.543, 3.394, 10.499], [4.764, 5.478, 10.698], [0.353, 3.848, 6.531], [1.536, 0.612, 9.119], [5.041, 6.431, 7.598], [2.33, 2.976, 13.338], [3.737, 4.37, 6.761], [2.621, 6.623, 17.372], [5.783, 1.675, 6.19], [3.136, 2.977, 6.196], [8.583, 3.94, 12.773], [4.432, 2.27, 5.463], [6.212, 2.305, 17.462], [7.929, 3.869, 6.533], [3.157, 5.18, 10.538], [0.516, 0.816, 10.371], [6.676, 9.743, 8.147], [6.801, 7.912, 6.404], [5.627, 1.62, 7.824], [6.175, 0.134, 5.748], [3.564, 6.086, 16.198], [0.434, 5.36, 7.148], [0.163, 8.031, 6.454], [10.23, 8.56, 9.652], [0.177, 9.746, 10.704], [6.049, 4.324, 12.577], [0.312, 1.477, 14.65], [0.928, 6.899, 7.36], [2.892, 5.455, 8.938], [7.207, 5.324, 6.422], [5.811, 0.579, 11.907], [1.79, 2.967, 11.793], [2.872, 3.532, 10.747], [5.18, 6.854, 13.081], [9.129, 0.33, 14.957], [1.196, -0.307, 22.428], [9.941, 7.798, 24.438], [-0.133, 0.859, 20.536], [7.705, 9.662, 20.406], [2.944, 1.11, 22.912], [3.372, 9.054, 20.327], [8.103, 0.407, 18.998], [6.445, -0.26, 24.383], [2.734, 0.983, 20.803], [9.942, 6.358, 22.915], [5.875, 9.132, 19.965], [3.697, 7.634, 18.107], [8.111, 6.054, 19.69], [4.692, 7.473, 22.625], [6.187, 6.356, 20.793], [1.467, 9.442, 20.378], [0.107, 3.99, 19.906], [4.693, 8.946, 24.013], [8.204, 4.944, 22.429], [2.943, -0.26, 24.385], [8.19, 7.47, 22.627], [1.29, 2.496, 20.259], [6.582, 6.755, 18.296], [9.522, 6.142, 18.27], [6.439, 7.799, 24.441], [4.693, 2.224, 22.621], [6.444, 4.989, 24.384], [4.693, 3.695, 24.012], [1.191, 5.647, 20.162], [8.9, 2.562, 18.088], [9.946, 4.989, 24.388], [2.943, 4.991, 24.386], [2.944, 7.8, 24.439], [8.204, -0.307, 22.429], [1.195, 4.943, 22.429], [9.945, -0.262, 24.386], [10.175, 8.006, 17.831], [0.979, 7.657, 19.646], [8.193, 2.221, 22.626], [7.394, 9.706, 14.852], [9.806, 6.234, 20.901], [1.192, 2.04, 18.339], [1.192, 7.471, 22.628], [0.878, 9.819, 18.517], [4.699, 7.484, 19.806], [2.942, 6.36, 22.914], [6.441, 6.36, 22.915], [1.193, 8.945, 24.014], [3.222, 6.297, 20.76], [7.23, 4.206, 19.794], [4.085, 0.489, 18.237], [4.698, -0.303, 22.428], [9.945, 2.548, 24.436], [8.194, 8.944, 24.014], [6.441, 2.55, 24.438], [1.196, 2.221, 22.624], [1.196, 3.694, 24.013], [9.979, 0.89, 18.346], [2.945, 2.549, 24.438], [9.624, 10.156, 16.742], [4.745, 4.401, 20.341], [6.442, 1.111, 22.913], [1.876, 5.449, 18.211], [5.046, 4.235, 15.707], [8.196, 3.695, 24.013], [4.561, 0.392, 20.057], [6.552, 0.973, 20.811], [7.169, 2.334, 19.2], [9.944, 1.108, 22.912], [4.694, 4.946, 22.427], [2.78, 3.819, 20.31], [5.395, 1.776, 14.941], [7.272, 4.79, 16.443], [4.566, 9.701, 14.698], [1.785, 3.443, 15.769], [2.925, 9.651, 16.724], [-0.177, 4.198, 17.098], [5.667, 5.894, 16.818], [3.288, 5.263, 13.956], [7.687, 7.373, 13.694], [5.821, 7.395, 15.693], [5.042, 2.544, 19.752], [6.131, 8.532, 14.107], [8.136, 2.115, 15.169], [6.609, 3.019, 15.828], [9.527, 7.357, 15.919], [3.545, 2.957, 17.482], [9.436, 7.542, 14.104], [4.691, 5.132, 18.512], [0.469, 3.867, 11.832], [8.745, 8.312, 19.447], [2.882, 1.096, 15.006], [9.933, 9.3, 13.812]]}, "run_times": ["melt and quench of 2 cells with the learned potential PET-MAD, 64 runs (166 atoms): 3,141 to 6,192 s each on 4 vCPUs (AMD EPYC).", "r²SCAN relaxation, 128 runs (166 atoms): 117 to 1,399 s each on 16 vCPUs (AMD EPYC, Intel Xeon).", "HSE06 single point, 4 runs (166 atoms): 472 to 750 s each on 16 vCPUs (AMD EPYC, Intel Xeon)."]}